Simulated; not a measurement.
{"formula": "GaAl7N8", "space_group": "Cm", "property": "a dopant's or impurity's charge states, levels and formation energy", "of": {"defect": "interstitial O"}, "series": ["Guests between the atoms in GaAl7N8 (Cm)", "O between the atoms in different crystals"], "results": {"r²SCAN": {"method": {"name": "r²SCAN supercell at one k-point, searched from several starting structures in PBEsol, with more supplied afterwards, corrected for its size, and set against HSE06's band edges, with the energies of the states that are stable or nearly so from a larger supercell of 128 atoms", "program": "VASP 6.6.1 for the supercells and the alignment of the band edges, and our DFT code for the host's permittivities, gap in HSE06 and competing phases, with our own scripts for the search, the relaxations and the size correction", "known_error": "As it's run here, against 10 measured levels of interstitials (all in Si or Ge), this method was 0.08 eV off on average, or 7% of the gap (18% at worst), where guessing mid-gap is 27% off. Any that it didn't find in the gap (2) count as at its edge. That passed our mark. The tests of the method as it's run here weren't blind: the calculation, and our rules for which values count, were refined after results on those cases had been seen, though nothing was fitted to them. Formation energies were checked only for 8 interstitial 3d metals in Si, and were 0.43 eV (16%) from measured ones on average, and mostly too low.", "formation_energies": "They are VASP's, all raised by 0.10 eV, which is our DFT code's difference from it on single points at a charge of 0, each with its own elements. That is because VASP's PAW files here are lighter. At a charge of +3 the shifted energy still lies about 0.13 eV above our DFT code's."}, "values": {"host_band_gap_in_HSE06_eV": 5.23, "stable_charges": [2, 1, 0, -2], "further_charges_may_be_stable": true, "transition_levels": [{"charges": "+2/+1", "above_valence_band_eV": 1.65, "below_conduction_band_eV": 3.58}, {"charges": "+1/0", "above_valence_band_eV": 1.8, "below_conduction_band_eV": 3.43}, {"charges": "0/-2", "above_valence_band_eV": 3.23, "below_conduction_band_eV": 2.0}], "formation_energy_with_fermi_level_at_valence_band_top_eV": {"+2": 1.9, "+1": 3.55, "0": 5.35, "-1": 9.26, "-2": 11.8}, "formation_energy_with_fermi_level_in_mid_gap_eV": 5.35, "growth_for_these_energies": {"favours_the_defect": "most", "chemical_potentials_from_elements_at_0_K_eV": {"O": -4.03}, "in_equilibrium_with": ["N₂ gas at 1000 K and 1 bar", "solid AlN from the Materials Project", "solid Al₂O₃ from the Materials Project"]}, "unpaired_electrons": {"+2": 2, "+1": 1, "0": 0, "-2": 0}, "capture_of_a_carrier": {"charge_before": 1, "captures": "electron", "zero_phonon_line_eV": 3.43, "relaxation_energy_eV": 1.53, "mean_phonon_energy_meV": null, "huang_rhys_factor": null, "classical_barrier_to_nonradiative_capture_eV": null, "emission_peak_if_radiative_eV": 1.91, "emission_width_at_300_K_eV": null}}, "bader_charges": {"method": "Bader's partition of r²SCAN's density in our DFT code, on VASP's structures and spins, in units of e. They are usually much smaller than formal charges.", "by_the_cell's_charge": {"+3": {"guest": -1.77, "nearest_neighbours": [{"element": "Al", "count": 4, "mean_charge": 2.52, "in_the_perfect_crystal": 2.5}]}, "+2": {"guest": -1.78, "nearest_neighbours": [{"element": "Al", "count": 4, "mean_charge": 2.52, "in_the_perfect_crystal": 2.5}]}, "+1": {"guest": -1.77, "nearest_neighbours": [{"element": "Al", "count": 4, "mean_charge": 2.52, "in_the_perfect_crystal": 2.5}]}, "0": {"guest": -1.14, "nearest_neighbours": [{"element": "Al", "count": 1, "mean_charge": 2.52, "in_the_perfect_crystal": 2.5}, {"element": "N", "count": 1, "mean_charge": -1.48, "in_the_perfect_crystal": -2.5}]}, "−2": {"guest": -1.76, "nearest_neighbours": [{"element": "Al", "count": 3, "mean_charge": 2.52, "in_the_perfect_crystal": 2.5}]}}}, "second_code": {"method": "Our DFT code repeated the stable states in r²SCAN as single points on VASP's structures and spins, with its own PAW files and its own energies of the elements. It then searched each for a lower electronic state, with the spin free and the atoms held. The structures, the band edges, any change in a larger supercell and any hydrogen-like estimate are taken from the first calculation, so those aren't checked.", "levels_above_valence_band": {"(+2/+1)": {"VASP_eV": 1.65, "dft_eV": 1.69, "difference_as_percent_of_the_gap": 0.8}, "(+1/0)": {"VASP_eV": 1.8, "dft_eV": 1.81, "difference_as_percent_of_the_gap": 0.2}, "(0/−2)": {"VASP_eV": 3.23, "dft_eV": 3.21, "difference_as_percent_of_the_gap": -0.2}}, "formation_energy_from_the_elements_in_mid_gap": {"VASP_eV": 1.22, "dft_eV": 1.32, "difference_as_percent": 8.1}, "search_by_charge": {"+3": "It found no state more than 0.05 eV lower.", "+2": "It found no state more than 0.05 eV lower.", "+1": "It found no state more than 0.05 eV lower.", "0": "It found no state more than 0.05 eV lower.", "−2": "It found no state more than 0.05 eV lower."}}, "g0w0": {"method": "Our DFT code ran G₀W₀ from r²SCAN, without spin–orbit coupling, on the host's own cell, with a k-mesh of 3×3×3, and on the defect's closed shells, with the supercell's 64 sites and one k-point. A closed shell's quasiparticle gives the level with the atoms held, and our own code corrects that for the cell's size, taking its charge as a point. VASP's energy of the relaxation that follows is added where an electron leaves, and subtracted where one arrives. A level that takes several electrons at once is the mean of its steps. These levels weren't converged in the cell's size or checked against measurements, and a d or f level can depend strongly on the functional from which G₀W₀ starts.", "host's_gap_eV": 5.96, "levels": {"(+1/0)": {"r²SCAN's_level_as_percent_of_HSE06's_gap": 34, "no_value_in_G₀W₀": "Some of the charge went to a band."}}}}, "HSE06": {"method": {"name": "HSE06 supercell at one k-point, with the atoms relaxed from where r²SCAN left them after a search in PBEsol, and from the structures that were supplied afterwards, and corrected for its size, with r²SCAN's changes of energy in a larger supercell of 128 atoms", "program": "Our DFT code, after the semilocal runs in VASP 6.6.1, with our own scripts for the search, the relaxations and the size correction", "known_error": "As it's run here, against 9 measured levels of interstitials (all in Si or Ge), this method was 0.13 eV off on average, or 12% of the gap (28% at worst), where guessing mid-gap is 26% off. Any that it didn't find in the gap (2) count as at its edge. That missed our pass mark, since it lacked over a fifth of the levels. It gave no value for 1 more. The tests of the method as it's run here weren't blind: the calculation, and our rules for which values count, were refined after results on those cases had been seen, though nothing was fitted to them."}, "values": {"host_band_gap_eV": 5.23, "stable_charges": [2, 1, 0, -2], "further_charges_may_be_stable": true, "transition_levels": [{"charges": "+2/+1", "above_valence_band_eV": 1.6, "below_conduction_band_eV": 3.63}, {"charges": "+1/0", "above_valence_band_eV": 1.71, "below_conduction_band_eV": 3.52}, {"charges": "0/-2", "above_valence_band_eV": 3.2, "below_conduction_band_eV": 2.03}], "capture_of_a_carrier": {"charge_before": 1, "captures": "electron", "zero_phonon_line_eV": 3.52, "relaxation_energy_eV": 1.45, "mean_phonon_energy_meV": null, "huang_rhys_factor": null, "classical_barrier_to_nonradiative_capture_eV": null, "emission_peak_if_radiative_eV": 2.07, "emission_width_at_300_K_eV": null}}}, "DD-RSH-CAM": {"method": {"name": "DD-RSH-CAM supercell at one k-point, with the atoms relaxed from where r²SCAN left them after a search in PBEsol, and from the structures that were supplied afterwards, and corrected for its size, with r²SCAN's changes of energy in a larger supercell of 128 atoms", "program": "Our DFT code, after the semilocal runs in VASP 6.6.1, with our own scripts for the search, the relaxations and the size correction", "known_error": "As it's run here, against 9 measured levels of interstitials (all in Si or Ge), this method was 0.23 eV off on average, or 20% of the gap (54% at worst), and mostly too high, where guessing mid-gap is 26% off. Any that it didn't find in the gap (2) count as at its edge. That missed our pass mark, since it lacked over a fifth of the levels. It gave no value for 1 more. The tests of the method as it's run here weren't blind: the calculation, and our rules for which values count, were refined after results on those cases had been seen, though nothing was fitted to them."}, "values": {"host_band_gap_eV": 5.99, "stable_charges": [2, 0, -2], "further_charges_may_be_stable": true, "transition_levels": [{"charges": "+2/0", "above_valence_band_eV": 2.31, "below_conduction_band_eV": 3.67}, {"charges": "0/-2", "above_valence_band_eV": 3.8, "below_conduction_band_eV": 2.18}]}}}, "formation_energy_from_the_elements_in_mid_gap": {"about": "The guest comes from its element at 0 K, and any atom that it replaces returns to its own, so no compound limits their chemical potentials. The Fermi level is in the middle of HSE06's gap, and each method has its own lowest charge there. The elements have r²SCAN's structures and magnetic orders in each method, but for weak moments and moves worth under 0.05 eV, and any change that r²SCAN found in a larger supercell is added in each. Unless it's noted otherwise, the r²SCAN and rev-vdW-DF2 values are VASP's, shifted by our DFT code's difference from it on single points in r²SCAN. The HSE06 value comes from the same code and supercells as its levels, with no dispersion forces. The rev-vdW-DF2 value comes from single points in VASP on r²SCAN's structures and spins, at each charge within 0.5 eV of the lowest in r²SCAN. HSE06's and rev-vdW-DF2's formation energies haven't been checked against measurements.", "r²SCAN": {"program": "VASP, shifted towards our DFT code", "charge": 0, "energy_eV": 1.32}, "HSE06": {"program": "our DFT code", "charge": 0, "energy_eV": 1.37, "by_charge_with_fermi_level_at_valence_band_top_eV": {"+2": -1.94, "+1": -0.34, "0": 1.37, "−2": 7.77}}, "rev-vdW-DF2": {"program": "VASP, shifted towards our DFT code", "charge": 0, "energy_eV": 1.28}, "agreement": {"on_the_sign": "they agree", "spread_eV": 0.09, "spread_as_percent_of_the_mean_size": 7}}, "explaining_quantities": {"about": "These are for the first supercell, and the charges that came out stable, except those whose energy is only an estimate. Each functional relaxes from the last one's structure, and stops once it's predicted to gain under 8 meV more (16 in r²SCAN, after its first step), so distances may be a few hundredths of an Å off its own minimum, or still the last one's. One k-point can split bonds that should be equal, by as much as 6% for a soft centre in a narrow gap, and so a splitting of that size doesn't show a real distortion. A guest's move off its site may be false too. Orbitals are Kohn–Sham ones at the supercell's one k-point, which misses the band edges, and count from that functional's own valence-band top with no correction for the cell's charge, so they aren't transition levels. The nearest atoms needn't all be bonded.", "host_band_edges_on_r²SCAN's_structure_with_the_mean_potentials_aligned": {"r²SCAN": {"valence_band_top_eV": 0.0, "conduction_band_bottom_eV": 4.48}, "HSE06": {"valence_band_top_eV": -0.63, "conduction_band_bottom_eV": 4.59}}, "host_static_permittivity_in_r²SCAN_principal_values": [8.0, 8.0, 9.3], "r²SCAN": {"moments_and_shares": "within VASP's atomic spheres", "by_charge": {"+3": {"is_settled": false, "nearest_atoms_Å": {"Al": [1.9, 1.9, 1.95, 1.96]}, "largest_move_of_a_host_atom_Å": 2.29, "the_cell's_moment_μB": 1, "moment_on_the_guest_μB": 0.0, "highest_filled_orbital": {"eV": 0.21, "percent_on_the_guest": 0}, "lowest_empty_orbital": {"eV": 1.05, "percent_on_the_guest": 0}}, "+2": {"nearest_atoms_Å": {"Al": [1.89, 1.92, 1.95, 1.95]}, "largest_move_of_a_host_atom_Å": 2.24, "the_cell's_moment_μB": 2, "moment_on_the_guest_μB": 0.0, "highest_filled_orbital": {"eV": 0.16, "percent_on_the_guest": 0}, "lowest_empty_orbital": {"eV": 1.95, "percent_on_the_guest": 0}}, "+1": {"no_atom_moved_in_this_functional": true, "nearest_atoms_Å": {"Al": [1.87, 1.94, 1.95, 1.98]}, "largest_move_of_a_host_atom_Å": 2.11, "the_cell's_moment_μB": 1, "moment_on_the_guest_μB": 0.0, "highest_filled_orbital": {"percent_on_the_guest": 0}, "lowest_empty_orbital": {"eV": 2.42, "percent_on_the_guest": 1}}, "0": {"no_atom_moved_in_this_functional": true, "nearest_atoms_Å": {"N": [1.47, 2.36], "Al": [1.75, 1.85]}, "largest_move_of_a_host_atom_Å": 0.53, "the_cell's_moment_μB": 0, "highest_filled_orbital": {"eV": 0.03, "percent_on_the_guest": 27}, "lowest_empty_orbital": {"eV": 5.32, "percent_on_the_guest": 0}}, "-2": {"nearest_atoms_Å": {"Al": [1.78, 1.79, 1.8], "N": [2.34]}, "largest_move_of_a_host_atom_Å": 0.22, "the_cell's_moment_μB": 0, "highest_filled_orbital": {"eV": 1.0, "percent_on_the_guest": 48}, "lowest_empty_orbital": {"eV": 5.49, "percent_on_the_guest": 0}}}}, "HSE06": {"moments_and_shares": "Hirshfeld's and Voronoi's, in our DFT code", "by_charge": {"+3": {"is_settled": false, "nearest_atoms_Å": {"Al": [1.89, 1.9, 1.95, 1.96]}, "largest_move_of_a_host_atom_Å": 2.33, "the_cell's_moment_μB": 1, "moment_on_the_guest_μB": 0.0, "highest_filled_orbital": {"eV": 0.27, "percent_on_the_guest": 0}, "lowest_empty_orbital": {"eV": 2.44, "percent_on_the_guest": 0}}, "+2": {"nearest_atoms_Å": {"Al": [1.89, 1.92, 1.95, 1.95]}, "largest_move_of_a_host_atom_Å": 2.25, "the_cell's_moment_μB": 2, "moment_on_the_guest_μB": 0.0, "highest_filled_orbital": {"eV": 0.16, "percent_on_the_guest": 0}, "lowest_empty_orbital": {"eV": 3.11, "percent_on_the_guest": 0}}, "+1": {"nearest_atoms_Å": {"Al": [1.87, 1.95, 1.95, 1.98]}, "largest_move_of_a_host_atom_Å": 2.11, "the_cell's_moment_μB": 1, "moment_on_the_guest_μB": 0.01, "highest_filled_orbital": {"eV": 0.96, "percent_on_the_guest": 0}, "lowest_empty_orbital": {"eV": 3.33, "percent_on_the_guest": 2}}, "0": {"nearest_atoms_Å": {"N": [1.46, 2.37], "Al": [1.75, 1.84]}, "largest_move_of_a_host_atom_Å": 0.53, "the_cell's_moment_μB": 0, "highest_filled_orbital": {"eV": -0.08}, "lowest_empty_orbital": {"eV": 6.12, "percent_on_the_guest": 0}}, "-2": {"nearest_atoms_Å": {"Al": [1.78, 1.79, 1.79], "N": [2.35]}, "largest_move_of_a_host_atom_Å": 0.21, "the_cell's_moment_μB": 0, "highest_filled_orbital": {"eV": 0.82, "percent_on_the_guest": 39}, "lowest_empty_orbital": {"eV": 6.26, "percent_on_the_guest": 0}}}}, "DD-RSH-CAM": {"moments_and_shares": "Hirshfeld's and Voronoi's, in our DFT code", "by_charge": {"+3": {"is_settled": false, "nearest_atoms_Å": {"Al": [1.88, 1.89, 1.95, 1.97]}, "largest_move_of_a_host_atom_Å": 2.34, "the_cell's_moment_μB": 1, "moment_on_the_guest_μB": 0.0, "highest_filled_orbital": {"eV": 0.13, "percent_on_the_guest": 0}, "lowest_empty_orbital": {"eV": 3.61, "percent_on_the_guest": 0}}, "+2": {"nearest_atoms_Å": {"Al": [1.89, 1.9, 1.97, 1.97]}, "largest_move_of_a_host_atom_Å": 2.37, "the_cell's_moment_μB": 2, "moment_on_the_guest_μB": 0.01, "highest_filled_orbital": {"eV": -0.1, "percent_on_the_guest": 1}, "lowest_empty_orbital": {"eV": 4.51, "percent_on_the_guest": 1}}, "0": {"nearest_atoms_Å": {"N": [1.44, 2.37], "Al": [1.73, 1.82]}, "largest_move_of_a_host_atom_Å": 0.52, "the_cell's_moment_μB": 0, "highest_filled_orbital": {"eV": -0.14, "percent_on_the_guest": 10}, "lowest_empty_orbital": {"eV": 6.97, "percent_on_the_guest": 0}}, "-2": {"nearest_atoms_Å": {"Al": [1.76, 1.77, 1.77], "N": [2.35]}, "largest_move_of_a_host_atom_Å": 0.2, "the_cell's_moment_μB": 0, "highest_filled_orbital": {"eV": 0.69, "percent_on_the_guest": 35}, "lowest_empty_orbital": {"eV": 7.12, "percent_on_the_guest": 0}}}}}, "structure": {"host": {"relaxed_in": "r²SCAN", "relaxed_by": "our DFT code", "cell": {"a": 10.019, "b": 6.231, "c": 7.364, "beta": 132.87}, "sites": [["Ga", "2a", 0, 0, 0], ["Al", "2a", 0.0854, 0, 0.6667], ["Al", "2a", 0.5012, 0, 0.0005], ["Al", "2a", 0.5827, 0, 0.666], ["Al", "4b", 0.2511, 0.2502, 0.5008], ["Al", "4b", 0.3348, 0.2494, 0.1681], ["N", "2a", 0.3109, 0, 0.0007], ["N", "2a", 0.3929, 0, 0.6667], ["N", "2a", 0.8052, 0, 1], ["N", "2a", 0.8928, 0, 0.6602], ["N", "4b", 0.0613, 0.2506, 0.5008], ["N", "4b", 0.1471, 0.2548, 0.1709]], "starting_structure": "an ordered model of a disordered alloy, made by putting other elements into a structure from the Materials Project or the Crystallography Open Database and relaxing it with the learned potential PET-OMat"}, "defect_in_r²SCAN": {"supercell_vectors_Å": [[-5.009, -6.231, -5.396], [5.009, -6.231, 5.396], [-5.01, -6.231, 5.398]], "the_16_nearest_atoms_from_the_guest_by_charge_Å": {"+3, not settled": [["Al", 1.9, 0.0, -0.01], ["Al", -0.05, 0.01, -1.9], ["Al", -0.75, 1.6, 0.82], ["Al", -0.79, -1.6, 0.81], ["N", -1.96, -0.11, -1.56], ["N", 2.15, -0.03, -1.89], ["N", 2.33, 1.58, 0.8], ["N", 2.36, -1.59, 0.76], ["N", -0.22, -1.55, 2.57], ["N", -0.17, 1.55, 2.58], ["N", -0.17, -3.08, -0.13], ["N", -0.17, 3.09, -0.13], ["N", -2.64, 1.53, 0.72], ["N", -2.68, -1.57, 0.8], ["N", -0.12, -1.58, -2.82], ["N", -0.16, 1.58, -2.83]], "+2": [["Al", 1.89, 0.0, 0.04], ["Al", -0.17, 0.0, 1.92], ["Al", -0.78, 1.6, -0.8], ["Al", -0.78, -1.6, -0.8], ["N", -1.99, 0.0, 1.45], ["N", 2.13, 0.0, 1.91], ["N", 2.35, 1.58, -0.79], ["N", 2.35, -1.58, -0.79], ["N", -0.15, 1.58, -2.55], ["N", -0.15, -1.58, -2.55], ["N", -0.15, 3.09, 0.11], ["N", -0.15, -3.09, 0.11], ["N", -2.67, 1.56, -0.79], ["N", -2.67, -1.56, -0.79], ["N", -0.09, -1.56, 2.87], ["N", -0.09, 1.56, 2.87]], "+1": [["Al", 1.87, 0.0, 0.06], ["Al", -0.84, -1.57, -0.77], ["Al", -0.84, 1.58, -0.77], ["Al", -0.26, 0.0, 1.97], ["N", -1.97, 0.0, 1.35], ["N", 2.12, 0.0, 1.93], ["N", 2.31, -1.58, -0.77], ["N", 2.31, 1.59, -0.77], ["N", -0.21, 1.58, -2.52], ["N", -0.2, -1.58, -2.52], ["N", -0.2, -3.08, 0.13], ["N", -0.2, 3.08, 0.13], ["N", -2.74, -1.57, -0.78], ["N", -2.74, 1.57, -0.78], ["N", -0.12, -1.57, 2.91], ["N", -0.12, 1.58, 2.91]], "0": [["N", -1.26, 0.66, -0.37], ["Al", 1.66, 0.48, -0.27], ["Al", -1.4, -1.04, 0.62], ["N", 1.97, -1.1, 0.69], ["Al", -1.45, 0.56, -2.22], ["Al", -1.46, 2.2, 0.64], ["N", -0.76, -1.03, 2.41], ["N", -0.82, -2.58, -0.3], ["Ga", 1.14, -2.55, -0.29], ["Al", 1.16, -1.02, 2.38], ["N", 1.82, 0.55, -2.13], ["N", 1.84, 2.09, 0.63], ["N", -0.75, -1.0, -3.0], ["N", -0.75, 2.09, 2.38], ["Al", 1.16, -1.0, -2.98], ["Al", 1.16, 2.09, 2.38]], "-2": [["Al", 0.69, 0.0, 1.65], ["Al", 0.69, -1.43, -0.84], ["Al", 0.69, 1.43, -0.84], ["N", -1.3, 0.0, 1.95], ["N", -1.28, 1.72, -0.96], ["N", -1.28, -1.71, -0.97], ["N", 1.47, -1.66, 0.95], ["N", 1.47, 1.67, 0.95], ["N", 1.46, 0.0, -1.95], ["Al", -1.72, -1.51, 0.87], ["Al", -1.72, 1.52, 0.87], ["Ga", -1.73, 0.0, -1.77], ["Al", 0.76, -3.12, 1.79], ["Al", 0.76, 3.13, 1.79], ["Al", 0.79, 0.0, -3.65], ["N", -1.14, -3.11, 1.73]]}}}, "notes": {"on all the methods": ["Charges from +3 to −2 were calculated, in a supercell of 64 atoms whose images lie 9.6 Å apart. There, at one mean-value k-point, away from Γ, VASP relaxed 122 defect structures with PBEsol, and then, with r²SCAN, the best at each charge that the defect held. A relaxation stops, often at its first step in the second functional, once it is predicted to gain under 4 meV more in the first or 8 meV in the second (16 after its first step), and that gain is counted. One that runs out of steps may have up to 50 meV left. The size correction (after Kumagai and Oba) uses a static permittivity of 8.0 to 9.3 by axis. Of the structures in PBEsol, 48 began from random places, at charges of +2, +1, 0 and −2. Where PBEsol left other forms near the best there, the lowest few were relaxed in r²SCAN too. Last, six in PBEsol began from the best structure of a nearby charge. That stage, with its finds carried to nearby charges, lowered the first supercell's own state by 0.10 eV at +1, 0.09 eV at 0 and 0.18 eV at −1. Since the first supercell's size can decide between close structures, one more of them, at a charge of 0, was relaxed in r²SCAN in a larger one too. No clearly lower state came of that. After all that, three more structures were supplied, since other runs of ours suggested a lower state or a further stable charge. At +3, +2 and +1 there were three that we had reached by relaxations, at this charge or others, from a starting structure with the guest in a host atom's place and that atom beside it. Each was relaxed in r²SCAN in the first supercell and, if it was sound there, in the larger one, which decides. That lowered r²SCAN's own state by 2.77 eV at +2 and 0.68 eV at +1. At +3 it gave the only state that the defect holds by itself in r²SCAN. This study's search in PBEsol hadn't reached +3. Each form that we had reached so was also tried in PBEsol at any nearby charge where it seemed promising, and only the best were supplied.", "But for what was supplied, only its likeliest places and some random ones were calculated, so a lower one may have been missed.", "A guest that takes a host atom's site, and leaves that atom between the others, can count as this defect too, but the search often misses such forms. The values aren't compared with those of the two as separate defects, which may cost less.", "Only the nearest neighbours are listed, so longer bonds may be left out.", "Every value leaves out spin–orbit coupling, which in r²SCAN hardly changes the host's gap.", "The host was relaxed with its symmetry kept. On a coarser k-mesh that both codes took, VASP's gap with the supercell's PAW files differs from our DFT code's in HSE06 by −0.008 eV (−0.2%), and in DD-RSH-CAM by −0.045 eV (−0.7%). The conduction-band bottom is set by our DFT code's gap, so depths below it from VASP's cells would change by as much against VASP's own.", "DD-RSH-CAM's share of exact exchange comes from the electronic permittivity in r²SCAN, and wasn't made self-consistent. Fitted to the screening in the random-phase approximation on r²SCAN's bands, its inverse range is 1.44 Å⁻¹.", "The search can still miss a lower structure. In 91 settled defects of a random sample, twelve further random starting structures at each charge that they held lowered the least energy at some Fermi level by over 0.1 eV in 11, in r²SCAN's first supercell. The median of those falls was 0.4 eV (17% of the gap), and the largest 1.9 eV. Counting unstable charges too, 27 of 424 states fell by over 0.1 eV. This record's values include no such further random structures.", "At a charge of +1, 0 and −1, the stage with random starts replaced the search's earlier state, for a gain of under 0.5 eV. That earlier state may not have gone on to any larger supercell or hybrid, where it could be the lower. ", "To scale any error here, 0.1 eV is 1.9% of this crystal's gap in HSE06. The tests and other runs of ours that the methods' notes cite mostly used earlier builds of the programs."], "on r²SCAN": ["Aligned by the mean electrostatic potential, HSE06's valence-band top lies 0.63 eV below r²SCAN's, and its conduction-band bottom 0.11 eV above r²SCAN's, whose gap is 4.48 eV with the supercell's settings. Unless it is said below, a deep level stays put while those edges move, so its depth changes by that edge's shift.", "With r²SCAN, VASP also relaxed the states that are stable or nearly so in a larger supercell, of 128 atoms whose images lie 11.8 Å apart, and corrected them likewise. That changed their energies by +0.12 eV at +3, −0.05 eV at +2, +0.10 eV at +1, +0.08 eV at 0, +0.18 eV at −1 and +0.08 eV at −2. The results include those changes, while the structures and the relaxation that follows a capture are the first cell's. Any other charge takes the change of the nearest one that was repeated. Counting from the valence-band top, the first cell alone gave (+3/+2) at 0.23 eV; (+2/+1) at 1.51 eV; (+1/0) at 1.82 eV; (0/−2) at 3.23 eV. Not all of that is settled. A still larger cell might move (+3/+2) and (+2/+1) by up to as much again, either way.", "The level (0/−2) takes more than one electron at once (negative U), and there the charge −1 lies 0.69 eV higher.", "At a charge of −2, it has 3 Al at 1.79 Å. At a charge of 0, it has 1 N at 1.47 Å and 1 Al at 1.75 Å. At a charge of +1, with one unpaired electron and 64% of the atoms' spin on one N, it has 4 Al at 1.87 to 1.98 Å, and one N atom has moved 2.1 Å away from it, and two N have formed a bond of 1.39 Å. At a charge of +2, with two unpaired electrons and 81% of the atoms' spin on two N, it has 4 Al at 1.89 to 1.95 Å, and one N atom has moved 2.2 Å away from it, and two N have formed a bond of 1.28 Å. At a charge of +3, with one unpaired electron and 80% of the atoms' spin on two N, it has 4 Al at 1.90 to 1.96 Å, and one N atom has moved 2.3 Å away from it, and two N have formed a bond of 1.21 Å.", "These energies put the crystal 2 meV per atom above its competing phases of other formulas, which is within the functional's error, so it is taken as level with them, which narrows the chemical potentials' range or fixes them. From its element at 0 K, whatever else that would form, it costs 4.03 eV less.", "At a charge of +1 the defect can capture an electron from the conduction-band bottom, which frees 3.43 eV. The atoms then rearrange, by 14.8 amu^½ Å in mass-weighted distance, and give 1.53 eV to phonons, so the emission peaks at 1.91 eV. Of that relaxation, 0.23 eV is the correction for the cell's size, mostly for the ions' polarisation beyond it. The motion and its forces are only those within the cell. An atom moves by 1.5 Å or more, even to the nearest copy of the final structure. Any error in HSE06's gap passes into these energies. So this capture's relaxation may include a step from one well to another, which one pair of parabolas doesn't describe, and no phonon energy, Huang–Rhys factor, barrier or width is given. In our tests of an earlier version of this method in GaN, emission peaks were 0.15 to 0.9 eV too low, or 4 to 26% of its gap.", "The study stops at a charge of +3, though the defect may have more electrons to lose. So a level may be missing, and the formation energy too high where the Fermi level is low.", "At a charge of +3 the last hole lies on the host, is repelled by the defect, and is bound by less than the valence-band top moves from r²SCAN to HSE06, so that charge isn't counted. Whether a charge more positive than +2 is stable isn't known, since that turns on an energy that this method can't give.", "These numbers aren't settled, and are only for information. With the Fermi level at the valence-band top, the formation energy came out at 1.84 eV at a charge of +3. Counted from the valence-band top, the runs put the level (+3/+2) at 0.06 eV.", "N₂ and O₂ are taken as no richer than at 1000 K and 1 bar, and all else is at 0 K.", "The charge +1 is stable by only 0.07 eV, which is within this method's error, so it may not be stable at all. HSE06 often makes so wide a gap too narrow, by a few tenths of an eV or, in the widest, by over 2 eV, so levels may lie further from one edge or both than is given, and one just inside the true gap may be missed. The edges' error also passes into the formation energies of charged states, and of those with a shallow or localised carrier.", "The chemical potentials rest on energies at 0 K in r²SCAN, by our DFT code, of the elements, the host and any competing phases, each relaxed within its symmetry and searched for lower magnetic states in small cells. Those phases were picked from lists of known and predicted crystals by earlier calculations and learned potentials' estimates, so one may have been missed. Unmeasured cells that seem to be only the host with a little of the guest weren't counted.", "At a charge of +3, +2 and +1 it has in effect taken one N's site in the first supercell, so the atom without a site is the host's."], "on HSE06": ["Our DFT code then relaxed the perfect cell and eight of the defect's structures in HSE06, on the same lattice. The perfect cell's atoms moved by up to 0.01 Å, which gained 0.01 eV, and the defect's structures were given the same moves beforehand. The valence-band top and the gap of 5.23 eV are HSE06's by our DFT code for the crystal's own cell, whose atoms were relaxed likewise, but on a k-mesh and with its symmetry kept. That hardly changed the gap.", "A charge of +3 isn't counted, since in r²SCAN the last carrier at +3 lies on the host, and is repelled by the defect.", "At each structure's end our DFT code searched for a lower electronic state, with the net spin free. The atoms were held in that search, so it can miss a state that is lower only once they have moved. For the states that count it found none more than 0.03 eV lower.", "Last, this hybrid relaxed the defect straight from each supplied structure. At +3, +2 and +1 that gave the state that counts, whose gain on relaxing is from there.", "With r²SCAN, VASP also relaxed the states that are stable or nearly so in a larger supercell, of 128 atoms whose images lie 11.8 Å apart, and corrected them likewise. That changed their energies by +0.12 eV at +3, −0.05 eV at +2, +0.10 eV at +1, +0.08 eV at 0, +0.18 eV at −1 and +0.08 eV at −2. HSE06 wasn't run in that cell, and its energies at those charges are given the same changes. A still larger cell might move a level by up to as much again, either way. Any other charge takes the change of the nearest one that was repeated.", "As the Fermi level rises through the gap, the defect's charge seems to go from +3 to +2, then +1, then 0, then −2. (+3/+2) isn't settled, and came out 0.02 eV above the valence-band top and 5.21 eV below the conduction-band bottom. (+2/+1) lies 1.60 eV above the valence-band top and 3.63 eV below the conduction-band bottom. (+1/0) lies 1.71 eV above the valence-band top and 3.52 eV below the conduction-band bottom. (0/−2) lies 3.20 eV above the valence-band top and 2.03 eV below the conduction-band bottom. It takes more than one electron at once (negative U), and there the charge −1 lies 0.89 eV higher.", "Counting from the valence-band top, the study from r²SCAN's energies, in the same gap, has (+3/+2) at 0.06 eV; (+2/+1) at 1.65 eV; (+1/0) at 1.80 eV; (0/−2) at 3.23 eV. Not all of that study's levels are settled.", "At a charge of −2, it has 3 Al at 1.79 Å. At a charge of 0, it has 1 N at 1.46 Å and 1 Al at 1.75 Å. At a charge of +1, with one unpaired electron and 56% of the atoms' spin on one N, it has 4 Al at 1.87 to 1.98 Å, and one N atom has moved 2.1 Å away from it, and two N have formed a bond of 1.38 Å. At a charge of +2, with two unpaired electrons and 74% of the atoms' spin on two N, it has 4 Al at 1.89 to 1.95 Å, and one N atom has moved 2.2 Å away from it, and two N have formed a bond of 1.27 Å. At a charge of +3, with one unpaired electron and 75% of the atoms' spin on two N, it has 4 Al at 1.89 to 1.96 Å, and one N atom has moved 2.3 Å away from it, and two N have formed a bond of 1.17 Å.", "The defect's own relaxation in HSE06 gained 0.12 eV at +3, 0.04 eV at +2, 0.01 eV at +1, 0.02 eV at 0, 0.01 eV at −1 and 0.01 eV at −2.", "At a charge of +1 the defect can capture an electron from the conduction-band bottom, which frees 3.52 eV. The atoms then rearrange, by 14.8 amu^½ Å in mass-weighted distance, and give 1.45 eV to phonons, so the emission peaks at 2.07 eV. Of that relaxation, 0.23 eV is the correction for the cell's size, mostly for the ions' polarisation beyond it. The motion and its forces are only those within the cell. An atom moves by 1.5 Å or more, even to the nearest copy of the final structure. Any error in HSE06's gap passes into these energies. So this capture's relaxation may include a step from one well to another, which one pair of parabolas doesn't describe, and no phonon energy, Huang–Rhys factor, barrier or width is given. This hybrid's light, as it's calculated here, wasn't checked against measurement.", "That near the valence-band top, and at so high a charge, (+3/+2) may not lie in the gap at all, given the error of the correction for the cell's size. The study stops at a charge of +3, though the defect may have more electrons to lose. So a level may be missing where the Fermi level is low.", "The charge +1 is stable by only 0.05 eV, which is within this method's error, so it may not be stable at all. HSE06 often makes so wide a gap too narrow, by a few tenths of an eV or, in the widest, by over 2 eV, so levels may lie further from one edge or both than is given, and one just inside the true gap may be missed.", "The search can miss holes that are trapped on separate anions, and the hybrid was given a further start for them only where its notes say so, on one choice of atoms. So a state with several holes may lie lower than any here, by some tenths of an eV or more, which would move or add levels on the valence band's side.", "At a charge of +3, +2 and +1 it has in effect taken one N's site in the first supercell, so the atom without a site is the host's."], "on DD-RSH-CAM": ["Our DFT code then relaxed the perfect cell and eight of the defect's structures in DD-RSH-CAM, on the same lattice. The perfect cell's atoms moved by up to 0.01 Å, which gained 0.00 eV, and the defect's structures were given the same moves beforehand. The valence-band top and the gap of 5.99 eV are DD-RSH-CAM's by our DFT code for the crystal's own cell, whose atoms were relaxed likewise, but on a k-mesh and with its symmetry kept. That hardly changed the gap. DD-RSH-CAM's share of exact exchange falls from 100% at short range to 23% at long range, which is the inverse of the crystal's electronic permittivity, and is half way between at 0.3 Å.", "A charge of +3 isn't counted, since in r²SCAN the last carrier at +3 lies on the host, and is repelled by the defect.", "At each structure's end our DFT code searched for a lower electronic state, with the net spin free. The atoms were held in that search, so it can miss a state that is lower only once they have moved. For the states that count it found none more than 0.03 eV lower.", "Last, this hybrid relaxed the defect straight from each supplied structure. At +3, +2 and +1 that gave the state that counts, whose gain on relaxing is from there.", "With r²SCAN, VASP also relaxed the states that are stable or nearly so in a larger supercell, of 128 atoms whose images lie 11.8 Å apart, and corrected them likewise. That changed their energies by +0.12 eV at +3, −0.05 eV at +2, +0.10 eV at +1, +0.08 eV at 0, +0.18 eV at −1 and +0.08 eV at −2. DD-RSH-CAM wasn't run in that cell, and its energies at those charges are given the same changes. A still larger cell might move a level by up to as much again, either way. Any other charge takes the change of the nearest one that was repeated.", "As the Fermi level rises through the gap, the defect's charge seems to go from +3 to +2, then 0, then −2. (+3/+2) isn't settled, and came out 0.38 eV above the valence-band top and 5.60 eV below the conduction-band bottom. (+2/0) lies 2.31 eV above the valence-band top and 3.67 eV below the conduction-band bottom. It takes more than one electron at once, but there the charge +1 lies 0.00 eV higher, so near that a negative U isn't shown. (0/−2) lies 3.80 eV above the valence-band top and 2.18 eV below the conduction-band bottom. It takes more than one electron at once (negative U), and there the charge −1 lies 0.89 eV higher.", "Counting from the valence-band top, the study from r²SCAN's energies, in HSE06's gap of 5.2 eV, has (+3/+2) at 0.06 eV; (+2/+1) at 1.65 eV; (+1/0) at 1.80 eV; (0/−2) at 3.23 eV. That puts (+3/+2) 5.17 eV, (+2/+1) 3.58 eV, (+1/0) 3.43 eV and (0/−2) 2.00 eV below HSE06's conduction-band bottom. Not all of that study's levels are settled.", "At a charge of −2, it has 3 Al at 1.77 Å. At a charge of 0, it has 1 N at 1.44 Å and 1 Al at 1.73 Å. At a charge of +2, with two unpaired electrons and 77% of the atoms' spin on two N, it has 4 Al at 1.89 to 1.97 Å, and one N atom has moved 2.4 Å away from it, and two N have formed a bond of 1.26 Å. At a charge of +3, with one unpaired electron and 77% of the atoms' spin on two N, it has 4 Al at 1.88 to 1.97 Å, and one N atom has moved 2.3 Å away from it, and two N have formed a bond of 1.16 Å.", "The defect's own relaxation in DD-RSH-CAM gained 0.18 eV at +3, 0.16 eV at +2, 0.02 eV at +1, 0.05 eV at 0, 0.03 eV at −1 and 0.04 eV at −2.", "The following capture's numbers are only for information, and aren't settled, since one of its two states isn't counted as stable. At a charge of +2 the defect can capture an electron from the conduction-band bottom, which frees 3.67 eV. The atoms then move, by 2.6 amu^½ Å in mass-weighted distance, and give 1.30 eV to phonons, so the emission peaks at 2.37 eV. Of that relaxation, 0.22 eV is the correction for the cell's size, mostly for the ions' polarisation beyond it. The motion and its forces are only those within the cell. By the forces that set off that motion, the phonons' mean energy is 108 meV, and so the Huang–Rhys factor is 12. That makes the band 0.88 eV wide at half its height in the cold, and 0.90 eV at 300 K. The two states' parabolas cross 1.1 eV up, which is the classical barrier to capture without light. Any error in DD-RSH-CAM's gap passes into these energies. This capture is at the level (+2/+1), 2.31 eV above the valence-band top and 3.67 eV below the conduction-band bottom. That isn't among the levels above, since the state at a charge of +1 misses being stable by 0.00 eV where it comes nearest. In that state, with one unpaired electron and 59% of the atoms' spin on one N, it has 4 Al at 1.86 to 1.98 Å, and one N atom has moved 2.1 Å away from it, and two N have formed a bond of 1.38 Å.", "The study stops at a charge of +3, though the defect may have more electrons to lose. So a level may be missing where the Fermi level is low.", "The search can miss holes that are trapped on separate anions, and the hybrid was given a further start for them only where its notes say so, on one choice of atoms. So a state with several holes may lie lower than any here, by some tenths of an eV or more, which would move or add levels on the valence band's side.", "At a charge of +3 and +2 it has in effect taken one N's site in the first supercell, so the atom without a site is the host's."]}, "run_times": ["HSE06 single point, with a search for lower states, in our DFT code (64 atoms): 20 s on one H200.", "HSE06 relaxation, with a search for lower states, in our DFT code (64 atoms): 13 s on one H200.", "HSE06 band edges of the host in our DFT code, 2 runs (16 atoms): 22 to 28 s each on 16 vCPUs (AMD EPYC).", "HSE06 relaxation of the host's own cell in our DFT code (16 atoms): 155 s on 8 vCPUs (Intel Xeon).", "HSE06 relaxation, with a search for lower states, in our DFT code, 5 runs (65 atoms): 185 to 1,321 s each on 8 vCPUs (Intel Xeon).", "DD-RSH-CAM single point, with a search for lower states, in our DFT code (64 atoms): 21 s on one H200.", "DD-RSH-CAM relaxation, with a search for lower states, in our DFT code (64 atoms): 15 s on one H200.", "DD-RSH-CAM band edges of the host in our DFT code, 2 runs (16 atoms): 36 to 39 s each on 16 vCPUs (AMD EPYC).", "DD-RSH-CAM relaxation of the host's own cell in our DFT code (16 atoms): 94 s on 8 vCPUs (AMD EPYC).", "DD-RSH-CAM relaxation, with a search for lower states, in our DFT code, 5 runs (65 atoms): 250 to 2,230 s each on 8 vCPUs (Intel Xeon).", "HSE06 relaxation, with a search for lower states, in our DFT code, 4 runs (65 atoms): 13 to 21 s each on one H100.", "HSE06 single point, with a search for lower states, in our DFT code (65 atoms): 10 s on one H100.", "DD-RSH-CAM relaxation, with a search for lower states, in our DFT code, 3 runs (65 atoms): 23 to 31 s each on one H100.", "DD-RSH-CAM single point, with a search for lower states, in our DFT code (65 atoms): 35 s on one H100.", "HSE06 single point of a reference in our DFT code (2 atoms): 10 s on 8 vCPUs (AMD EPYC).", "r²SCAN single point, with a search for lower states, in our DFT code, 6 runs (64 to 65 atoms): 26 to 231 s each on 8 vCPUs (AMD EPYC, AMD EPYC 9755, Intel Xeon).", "r²SCAN single point of a reference in our DFT code (2 atoms): 9 s on 8 vCPUs (AMD EPYC).", "G₀W₀ of the host in our DFT code (16 atoms): 51 s on 16 vCPUs (Intel Xeon).", "G₀W₀ of a doped supercell in our DFT code (65 atoms): 45 s on 16 vCPUs (Intel Xeon)."]}